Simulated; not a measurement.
{"formula": "SmAlO3", "space_group": "Pnma", "property": "elastic stiffness", "method": {"name": "r²SCAN, from the stresses under strains of about 1% with the atoms relaxed, at 0 K", "program": "our DFT code", "known_error": "In our tests of r²SCAN on semiconductors and insulators without moments, the bulk modulus was typically 6% from the measured one (167 crystals), and the shear modulus 4%, mostly too high (57)."}, "notes": ["The constants are the independent ones, in Voigt's notation, with x along a and y in the plane of a and b.", "The first three moduli are a polycrystal's, as Hill's means of Reuss's and Voigt's bounds, and they give the sound speeds and the Debye temperature. The hydrostatic bulk modulus is a single crystal's, in the limit of zero pressure. The minimum conductivity is Cahill's estimate of what vibrations alone would carry in the same solid fully disordered, at high temperature, and isn't the crystal's.", "An elastically stable crystal can still have unstable vibrations.", "With 4f held in the core, any softening from those electrons' order or their response to a strain is left out. In our tests on 19 such crystals of trivalent lanthanides, eight of them elements, the bulk modulus was typically 4% from the measured one.", "The remaining notes are on the crystal's structure and ground state.", "Sm is calculated as trivalent, with its 4f electrons held in the core, so their moment and levels are left out. Its PAW file is pslibrary's, regenerated with an added f projector that was set by agreement with VASP.", "Sm's empty 4f level may really lie below the conduction band, and narrow the gap.", "The gap in r²SCAN is usually too narrow, unless a real 4f level lies inside it."], "structure": {"cell": {"a": 5.291, "b": 7.47, "c": 5.283}, "sites": [["Sm", "4c", 0.0292, 0.25, 0.4927], ["Al", "4a", 0, 0, 0], ["O", "4c", 0.4896, 0.25, 0.568], ["O", "8d", 0.2229, 0.5364, 0.7237]], "relaxed_in": "r²SCAN", "starting_structure": "a measured one from the Crystallography Open Database"}, "values": {"bulk_modulus_GPa": 200, "shear_modulus_GPa": 125, "young_modulus_GPa": 309, "poisson_ratio": 0.24, "elastically_stable": true, "elastic_constants_GPa": {"C11": 314, "C12": 109, "C13": 115, "C22": 338, "C23": 154, "C33": 408, "C44": 151, "C55": 103, "C66": 151}, "density_g_per_cm3": 7.17, "hydrostatic_bulk_modulus_GPa": 197, "bulk_modulus_bounds_GPa": [197, 202], "shear_modulus_bounds_GPa": [123, 127], "universal_anisotropy_index": 0.19, "bulk_over_shear_modulus": 1.6, "young_moduli_along_x_y_z_GPa": [267, 265, 323], "linear_compressibilities_along_x_y_z_per_TPa": [2.15, 1.72, 1.2], "longitudinal_sound_speed_km_per_s": 7.14, "transverse_sound_speed_km_per_s": 4.17, "mean_sound_speed_km_per_s": 4.62, "debye_temperature_K": 630, "minimum_lattice_thermal_conductivity_W_per_m_K": 1.8}, "measured": ["Measured: bulk modulus 198 GPa (perovskite, isotropic aggregate).", "Measured: density 7.18 g/cm³ (perovskite).", "Measured: longitudinal speed of sound 6.74 km/s (perovskite structure, polycrystal).", "Measured: shear modulus 123 GPa (perovskite, isotropic aggregate).", "Measured: transverse speed of sound 3.93 km/s (perovskite structure, polycrystal).", "Measured: transverse speed of sound 4.14 km/s (perovskite, isotropic aggregate)."], "ground_state": {"method": "r²SCAN", "program": "our DFT code", "energy_above_hull_meV_per_atom": 0, "magnetic_order_without_4f_moments": "none"}, "run_times": {"this_property": ["Our DFT code, r²SCAN relaxation in a fixed cell for the elastic constants, 7 runs (20 atoms, 96 k-points): from 4 s (1 step) to 37 s (5 steps) on 16 vCPUs, summing to 1.7 min."]}}